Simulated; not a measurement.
{"formula": "KCuScCl6", "space_group": "C2", "property": "effective masses", "method": {"name": "r²SCAN+rVV10 without spin–orbit coupling or phonons, as the bare bands' conductivity masses, averaged over each edge's carriers at 300 K", "program": "The DFT code and BoltzTraP2 26.3.1"}, "notes": ["A carrier's mass is the harmonic mean over directions.", "The distance to the next band is the least at one k-point, among the states within 0.1 eV of the edge.", "A density-of-states mass is that of one band with both spins which would hold as many carriers.", "The moments are held in their order, which a real crystal may have lost at 300 K. Another order, even of nearly the same energy, can halve or double a heavy mass.", "Values are capped at 50 mₑ. A heavier mass is only rough, and the interpolation's noise can make it far too light.", "Coordinates of k are in the reciprocal axes of the conventional cell.", "The remaining notes are on the crystal's structure and ground state.", "Without a U, the gap in r²SCAN+rVV10 of a compound with moments on an open d shell can be several times too narrow.", "r²SCAN+rVV10 can choose the wrong magnetic order, or give one to a crystal that really has none."], "caution": "Some of these results are doubtful; see the notes after them.", "values": {"electron_mass_mₑ": 8.7, "electron_masses_by_direction_mₑ": {"at 7° from [101]": 6.2, "along b": 7.7, "at 7° from [10−1]": 19}, "electron_density_of_states_mass_mₑ": 4.5, "effective_density_of_conduction_states_at_300_K_per_cm3": 2.4e+20, "conduction_bottom_at": "zone-boundary point k = (0, 1, 0.5)", "distance_to_the_next_conduction_band_of_its_spin_eV": 2.58, "distance_to_the_conduction_bottom_of_the_other_spin_eV": 2.67, "hole_mass_mₑ": 12, "hole_masses_by_direction_mₑ": {"at 7° from [10−1]": 5.1, "along b": 34, "at 7° from [101]": "over 50"}, "hole_density_of_states_mass_mₑ": 9.5, "effective_density_of_valence_states_at_300_K_per_cm3": 7.4e+20, "valence_top_at": "zone-boundary point k = (0, 0, 0.5)", "distance_to_the_next_valence_band_of_its_spin_eV": 0.26, "distance_to_the_valence_top_of_the_other_spin_eV": 0.09}, "structure": {"cell": {"a": 6.709, "b": 10.586, "c": 6.713, "beta": 95.1}, "sites": [["K", "2a", 0, 0, 0], ["Cu", "2b", 0, 0.3111, 0.5], ["Sc", "2b", 0, 0.6557, 0.5], ["Cl", "4c", 0.1194, 0.4676, 0.714], ["Cl", "4c", 0.1771, 0.7911, 0.7434], ["Cl", "4c", 0.1854, 0.1605, 0.6821]], "relaxed_in": "r²SCAN+rVV10", "starting_structure": "a calculated one from the Alexandria database"}, "ground_state": {"method": "r²SCAN+rVV10", "program": "dft", "energy_above_hull_meV_per_atom": 27, "magnetic_order": "ferromagnetic", "kind_of_order_is_decided_in_this_method": false}, "notes_on_the_results": {"notes": ["Holes, whose edge lies at the zone-boundary point k = (0, 0, 0.5): 5.14 mₑ at 7° from [10−1], 33.8 along b and 55 at 7° from [101], with a harmonic mean of 12.4. Their density-of-states mass, that of one band with both spins which would hold as many carriers as all their valleys do, is 9.54 mₑ. At the edge's own wavevector, the next band of its spin lies 0.72 eV lower. Among the states within 0.1 eV of the edge, that vertical distance falls to about 0.26 eV. The other spin's edge lies about 0.09 eV lower.", "HSE06 puts the valence top at Γ, so the holes' masses may differ from these.", "The gap of these bands, 1.12 eV, is well under HSE06's, 2.88, but HSE06 can overstate the gaps of such compounds, so either may be the nearer.", "The remaining notes are on the crystal's structure and ground state.", "The magnetic order is undecided, since the lowest states are too close to rank with confidence.", "The gap depends on the order: in r²SCAN+rVV10 and on the same k-points, another state, with opposed spins and no net moment, has a gap that is 0.07 eV wider."], "on_the_method": {"known_error": "We have no test on magnets or on bands as narrow as its electrons' and holes', whose masses depend strongly on the functional, and whose real carriers often hop as small polarons."}}, "run_times": {"this_property": ["r²SCAN+rVV10 single point with band energies, 5 runs (9 atoms, 192 k-points, spin-polarised): from 19 s (bands at 28 k-points) to 63 s (bands at 320 k-points) on 16 vCPUs, summing to 3.2 min.", "BoltzTraP2, band interpolation and Boltzmann transport (9 atoms, 4 bands, 353 irreducible k-points): 7 s on 4 vCPUs (AMD EPYC).", "Together these used 51 vCPU-minutes."]}}